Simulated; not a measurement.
{"material": "amorphous Ta₇₆Ti₂₄ oxide", "family": "amorphous high-κ oxides", "design": {"base": "Ta", "second": "Ti", "second_percent": 24, "third": null, "third_percent": 0, "fourth": null, "fourth_percent": 0, "nitrogen": 0}, "nominal_atomic_percent": {"O": 70.41, "Ta": 22.49, "Ti": 7.1}, "method": "The learned potential PET-MAD-S 1.6 cooled 6 melts of about 98 atoms (starting temperature 3800 to 4400 K) at 84 to 96 K/ps, with its pressure corrected to DFT's, to 45% of their starting temperature, and then to 300 K in a few ps. r²SCAN+rVV10 then relaxed each glass's atoms and volume at 0 K. Springs kept the hot anions from pairing. So fast a quench leaves more disorder than a real glass has, and the composition may really crystallise or unmix. VASP then calculated the cells in r²SCAN+rVV10 at one k-point, without spin. A cell counts as relaxed if no force is over 0.15 eV/Å. A learned potential proposes how the ions follow a strain or a field, and directions in which it slides are pinned. That can leave one cell's modulus a fifth too high. The moduli are Voigt's averages, an upper bound. Neighbours are counted within 1.32 times the cation's usual distance to its three nearest anions, and their means are over the cations. The mean bond length averages each kind of bond's median. The formation energy is from the elements' crystals and molecules, whose runs had their own cutoff and k-meshes, with no correction. The electrons' responses are plain r²SCAN's. The spectrum is of independent electrons on a finer mesh, with the empty bands raised by HSE06's shift. Tauc's line is fitted where α is 30,000 to 200,000 per cm, and no gap is given where it ends well below the cells' lowest transitions. The index is at 633 nm, from ε∞ in a finite field, with that spectrum's dispersion.", "check_against_measurements": {"summary": "Against measurements on dense films and bulk glasses of oxides and oxynitrides, this method's mean error, and its root-mean-square error in a change, were: density 1% low and 5% (45 cases); Young's modulus 18% low and 21% (29 cases); index 1% high and 3% (34 cases); dielectric constant κ 3% low and 37% (76 cases); Tauc gap 13% low and 23% (31 cases, and 1 with no value). Over amorphous materials of all sorts, they were 1% high and 2% for 50 bond lengths, and 1% high and 13% for 53 coordination numbers. No formation energy or thermal conductivity was compared.", "properties": {"density": {"bar": "met", "least_change_taken_as_resolved": "12%"}, "Young's modulus": {"bar": "missed, with an error in a change of 21% (23% among films), against a bar of 11% and 64% for predicting no change", "least_change_taken_as_resolved": "26%"}, "refractive index": {"bar": "missed, with an error in a change of 4.1% among films, against a bar of 3.5% and 19% for predicting no change", "least_change_taken_as_resolved": "7%"}, "dielectric constant κ": {"bar": "missed, with an error in a change of 37% (45% among films), against a bar of 15% and 90% for predicting no change", "least_change_taken_as_resolved": "57%"}, "Tauc gap": {"bar": "missed, with an error in a change of 23%, against a bar of 9% and 39% for predicting no change", "least_change_taken_as_resolved": "26%"}, "mean bond length": {"bar": "missed, with an error in a change of 2.7% among films, against a bar of 2% and 22% for predicting no change", "least_change_taken_as_resolved": "4%"}, "mean coordination number": {"bar": "missed, with an error in a change of 13% (15% among films), against a bar of 10% and 69% for predicting no change", "least_change_taken_as_resolved": "17%"}}}, "density_g_per_cm3": {"mean": 6.909, "standard_error": 0.166, "cells": 6}, "youngs_modulus_gpa": {"mean": 98.746, "standard_error": 5.914, "cells": 6}, "refractive_index": {"mean": 2.173, "standard_error": 0.042, "cells": 4}, "static_dielectric_constant": {"mean": 21.305, "standard_error": 1.927, "cells": 4}, "tauc_gap_ev": {"mean": 4.319, "standard_error": 0.058, "cells": 4}, "mean_coordination": {"mean": 5.632, "standard_error": 0.091, "cells": 6}, "mean_bond_length_angstrom": {"mean": 1.951, "standard_error": 0.007, "cells": 6}, "formation_energy_ev_per_atom": {"mean": -3.08, "standard_error": 0.004, "cells": 6}, "reuss_lower_bound_on_youngs_modulus_gpa": 88.073, "neighbours": {"O": {"Ta": {"number": 1.824, "median_distance_angstrom": 1.964}, "Ti": {"number": 0.543, "median_distance_angstrom": 1.911}}, "Ta": {"O": {"number": 5.72, "median_distance_angstrom": 1.964}}, "Ti": {"O": {"number": 5.357, "median_distance_angstrom": 1.911}}}, "spectrum": {"note": "Near and below the gap it includes the defect states that so fast a quench leaves.", "photon_energy_ev": [3.3, 3.8, 4.3, 4.8, 5.3, 5.8, 6.3, 6.8, 7.3], "epsilon_2": [0.0, 0.001, 0.055, 0.705, 2.507, 4.398, 5.511, 5.856, 5.576]}, "notes_on_the_results": {"remarks": ["HSE06's highest filled and lowest empty levels at Γ, which may be a defect's, lie 4.18, 3.88, 4.52, 4.34 eV apart in the cells. It puts the six levels on each side of the gap 1.15 eV further apart, on average, than r²SCAN does.", "Tauc's line is fitted to the cells' mean r²SCAN spectrum of independent electrons, raised by that much, where α is 30,000 to 200,000 cm⁻¹. α first reaches 10,000 cm⁻¹ at 4.45 eV and 100,000 cm⁻¹ at 4.95 eV.", "The cells' own indices are 2.206, 2.241, 2.193, 2.048, and those cells' mean density is 6.823 g/cm³."]}, "run_times": ["melt and quench on the learned potential PET-MAD-S 1.6 (with VASP's single points, to correct its pressure), 6 runs (98 atoms): 5,637 to 8,111 s each on 4 vCPUs (AMD EPYC, Intel Xeon).", "r²SCAN+rVV10 relaxation in VASP, 6 runs (98 atoms): 820 to 6,377 s each on 16 vCPUs (AMD EPYC).", "r²SCAN response to a field in VASP, 4 runs (98 atoms): 1,862 to 3,033 s each on 16 vCPUs (AMD EPYC).", "r²SCAN+rVV10 force constants in VASP, 4 runs (98 atoms): 597 to 1,219 s each on 16 vCPUs (AMD EPYC, Intel Xeon).", "r²SCAN+rVV10 elastic constants in VASP, 6 runs (98 atoms): 972 to 1,801 s each on 16 vCPUs (AMD EPYC, Intel Xeon).", "HSE06 levels in VASP, 4 runs (98 atoms): 188 to 574 s each on 16 vCPUs (AMD EPYC, Intel Xeon).", "r²SCAN optical spectrum in VASP, 4 runs (98 atoms): 743 to 996 s each on 16 vCPUs (AMD EPYC, Intel Xeon)."]}